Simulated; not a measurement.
{"formula": "C22H16Cl2N6O4", "space_group": "P-1", "property": "electric field gradients and quadrupole couplings", "method": {"name": "r²SCAN+rVV10", "program": "dft", "known_error": "In our tests on 74 crystals, 83 quadrupole couplings of various elements lay typically 10% from the measured ones, and within 25% four times in five, though small ones can be far off."}, "notes": ["The gradients are for atoms at rest. Vzz is the tensor's principal value of largest size. A coupling is the size of eQVzz/h, for the isotope's tabulated quadrupole moment Q (Stone, IAEA, INDC(NDS)-0833, 2021). A site's number counts its element's sites in the structure's order.", "Our tests had no ²H, and no ¹⁴N in a molecule. Where water or a CH₃, NH₃ or NH₄ group turns, a measured coupling is an average, and can be far smaller."], "caution": "The crystal's structure or ground state is in some doubt; see the notes after the results.", "structure": {"cell": {"a": 3.742, "b": 10.765, "c": 13.521, "alpha": 105.92, "beta": 90.2, "gamma": 92.1}, "sites": [["C", "2i", 0.0693, 0.369, 0.4989], ["C", "2i", 0.1226, 0.5504, 0.417], ["C", "2i", 0.1924, 0.4252, 0.4132], ["C", "2i", 0.1945, 0.1304, 0.7625], ["C", "2i", 0.2252, 0.1043, 0.9371], ["C", "2i", 0.2436, 0.0771, 0.6581], ["C", "2i", 0.2933, 0.6005, 0.8877], ["C", "2i", 0.2698, 0.0557, 0.8292], ["C", "2i", 0.2889, 0.6246, 0.998], ["C", "2i", 0.3697, 0.9531, 0.6244], ["C", "2i", 0.3923, 0.931, 0.7888], ["H", "2i", 0.1491, 0.6756, 0.8661], ["H", "2i", 0.0988, 0.227, 0.7929], ["H", "2i", 0.1667, 0.5059, 0.8519], ["H", "2i", 0.1866, 0.1323, 0.6042], ["H", "2i", 0.4142, 0.9069, 0.5438], ["H", "2i", 0.415, 0.2564, 0.3429], ["H", "2i", 0.4557, 0.8714, 0.8389], ["H", "2i", 0.5669, 0.6014, 0.861], ["O", "2i", 0.1389, 0.2565, 0.4921], ["O", "2i", 0.3638, 0.3508, 0.3379], ["N", "2i", 0.1883, 0.1425, 0.0249], ["N", "2i", 0.2839, 0.6437, 0.0863], ["N", "2i", 0.4428, 0.8819, 0.6885], ["Cl", "2i", 0.2551, 0.6156, 0.32]], "relaxed_in": "r²SCAN+rVV10", "starting_structure": "a measured one from the Crystallography Open Database"}, "values": {"sites": {"C1": {"Vzz_1e21_V_per_m2": 3.68, "asymmetry": 0.2}, "C2": {"Vzz_1e21_V_per_m2": 3.34, "asymmetry": 0.23}, "C3": {"Vzz_1e21_V_per_m2": -3.05, "asymmetry": 0.66}, "C4": {"Vzz_1e21_V_per_m2": 4.33, "asymmetry": 0.27}, "C5": {"Vzz_1e21_V_per_m2": -3.56, "asymmetry": 0.03}, "C6": {"Vzz_1e21_V_per_m2": 3.23, "asymmetry": 0.12}, "C7": {"Vzz_1e21_V_per_m2": 2.12, "asymmetry": 0.09}, "C8": {"Vzz_1e21_V_per_m2": -2.02, "asymmetry": 0.26}, "C9": {"Vzz_1e21_V_per_m2": -4.09, "asymmetry": 0.01}, "C10": {"Vzz_1e21_V_per_m2": 3.56, "asymmetry": 0.72}, "C11": {"Vzz_1e21_V_per_m2": 3.35, "asymmetry": 0.66}, "H1": {"Vzz_1e21_V_per_m2": 2.75, "asymmetry": 0.02, "isotope": "2H", "quadrupole_coupling_size_MHz": 0.19, "highest_NQR_line_MHz": 0.143}, "H2": {"Vzz_1e21_V_per_m2": 2.73, "asymmetry": 0.05, "isotope": "2H", "quadrupole_coupling_size_MHz": 0.189, "highest_NQR_line_MHz": 0.144}, "H3": {"Vzz_1e21_V_per_m2": 2.73, "asymmetry": 0.03, "isotope": "2H", "quadrupole_coupling_size_MHz": 0.189, "highest_NQR_line_MHz": 0.143}, "H4": {"Vzz_1e21_V_per_m2": 2.7, "asymmetry": 0.06, "isotope": "2H", "quadrupole_coupling_size_MHz": 0.187, "highest_NQR_line_MHz": 0.143}, "H5": {"Vzz_1e21_V_per_m2": 2.82, "asymmetry": 0.06, "isotope": "2H", "quadrupole_coupling_size_MHz": 0.195, "highest_NQR_line_MHz": 0.149}, "H6": {"Vzz_1e21_V_per_m2": 1.3, "asymmetry": 0.14, "isotope": "2H", "quadrupole_coupling_size_MHz": 0.09, "highest_NQR_line_MHz": 0.07}, "H7": {"Vzz_1e21_V_per_m2": 2.7, "asymmetry": 0.09, "isotope": "2H", "quadrupole_coupling_size_MHz": 0.186, "highest_NQR_line_MHz": 0.144}, "H8": {"Vzz_1e21_V_per_m2": 2.84, "asymmetry": 0.04, "isotope": "2H", "quadrupole_coupling_size_MHz": 0.196, "highest_NQR_line_MHz": 0.149}, "O1": {"Vzz_1e21_V_per_m2": -17.4, "asymmetry": 0.16, "isotope": "17O", "quadrupole_coupling_size_MHz": 10.8, "highest_NQR_line_MHz": 3.21}, "O2": {"Vzz_1e21_V_per_m2": 13.0, "asymmetry": 0.13, "isotope": "17O", "quadrupole_coupling_size_MHz": 8.03, "highest_NQR_line_MHz": 2.4}, "N1": {"Vzz_1e21_V_per_m2": -7.86, "asymmetry": 0.09, "isotope": "14N", "quadrupole_coupling_size_MHz": 3.88, "highest_NQR_line_MHz": 3.0}, "N2": {"Vzz_1e21_V_per_m2": -7.52, "asymmetry": 0.02, "isotope": "14N", "quadrupole_coupling_size_MHz": 3.72, "highest_NQR_line_MHz": 2.81}, "N3": {"Vzz_1e21_V_per_m2": -7.8, "asymmetry": 0.22, "isotope": "14N", "quadrupole_coupling_size_MHz": 3.86, "highest_NQR_line_MHz": 3.1}, "Cl": {"Vzz_1e21_V_per_m2": 36.6, "asymmetry": 0.14, "Vzz_axis": "towards a neighbouring C", "isotope": "35Cl", "quadrupole_coupling_size_MHz": 72.4, "highest_NQR_line_MHz": 36.3}}}, "ground_state": {"method": "r²SCAN+rVV10", "program": "dft", "energy_above_hull_meV_per_atom": 348, "magnetic_order": "none"}, "notes_on_the_results": {"notes": ["By Löwdin's projections, Cl's p orbital along the axis of Vzz holds 1.25 electrons, and the two across it 1.93 each on average. These counts move charge from anions to cations, so they compare only between sites with like neighbours, and to about 0.03 electron. In our tests such counts followed large changes of a gradient, but not always those of about 10%.", "The remaining notes are on the crystal's structure and ground state.", "Its volume ends 6% smaller than in the measured structure from which it began. The calculation leaves out thermal and zero-point expansion.", "In our tests on crystals of molecules, so narrow a gap in r²SCAN+rVV10 was typically 25 to 40% narrower than HSE06's, which may itself be too narrow."]}, "run_times": {"this_property": ["r²SCAN+rVV10 single point with electric field gradients (50 atoms, 84 k-points): 17 s on 16 vCPUs (AMD EPYC).", "r²SCAN+rVV10 single point (50 atoms, 84 k-points): 31 s on 16 vCPUs (AMD EPYC).", "Together these used 13 vCPU-minutes."]}}